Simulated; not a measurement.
{"formula": "TiAl3", "space_group": "Pm-3m", "property": "shifts of the vibrations at Γ with pressure", "method": {"name": "harmonic modes at Γ, from force constants by perturbation theory in r²SCAN, in cells with 2% less and more volume, with the shape and atoms relaxed", "program": "Our DFT code, with our own scripts for the modes and their slopes", "known_error": "In our only test on a metal, Sb, the slope was nearly twice the measured one, while in 14 insulators without moments, half of 62 measured slopes, all under 10 cm⁻¹ per GPa, were met within 0.4."}, "notes": ["A Grüneisen parameter is −d ln ν/d ln V, and a slope is that times the frequency over the bulk modulus, both at zero pressure and 0 K.", "In our tests, two codes' Grüneisen parameters differed by up to 0.15 for lines above 170 cm⁻¹, and mostly by up to 0.4 for those from 90 to 150, and none under 90 was compared.", "The k-points can move a metal's low modes far: in our tests a denser mesh raised one by half in one metal, and made a large imaginary one real in another."], "caution": "Some of these results are doubtful; see the notes after them.", "structure": {"cell": {"a": 3.956}, "sites": [["Ti", "1a", 0, 0, 0], ["Al", "3c", 0, 0.5, 0.5]], "relaxed_in": "r²SCAN", "starting_structure": "a calculated one from the Materials Cloud three-dimensional crystals database, as copied in the data set Massive Atomic Diversity"}, "values": {"highest_mode_slope_cm-1_per_GPa": 5.4, "highest_mode_gruneisen_parameter": 1.72, "least_gruneisen_parameter_of_modes_from_50_cm-1": 1.54, "modes": [{"frequency_cm-1": 272, "symmetry": "T1u", "allowed_in": "infrared", "gruneisen_parameter": 1.55, "slope_cm-1_per_GPa": 3.6, "kinetic_energy_and_motion": "Al 55%, Ti 45%"}, {"frequency_cm-1": 290, "symmetry": "T2u", "allowed_in": "neither Raman nor infrared", "gruneisen_parameter": 1.54, "slope_cm-1_per_GPa": 3.9, "kinetic_energy_and_motion": "Al 100%"}, {"frequency_cm-1": 360, "symmetry": "T1u", "allowed_in": "infrared", "gruneisen_parameter": 1.72, "slope_cm-1_per_GPa": 5.4, "kinetic_energy_and_motion": "Al 82%, Ti 18%"}], "bulk_modulus_GPa": 116}, "measured": ["Measured on TiAl3 (I4/mmm): bulk modulus 97 GPa (ultrasonic pulse echo).", "Measured on Al3Ti (tI8, I4/mmm): bulk modulus 105.6 GPa (polycrystal, average of single-crystal constants)."], "ground_state": {"method": "r²SCAN", "program": "our DFT code", "energy_above_hull_meV_per_atom": 33, "magnetic_order": "none"}, "repeats": [{"of": "the vibrations' shifts with pressure", "report": ["The three cells' force constants were calculated again, by displacements in VASP with r²SCAN, which gives a Grüneisen parameter of 1.54 at 290 cm⁻¹ and 1.72 at 359 cm⁻¹. The strained cells and the bulk modulus are the first calculation's, and weren't repeated."]}], "notes_on_the_results": {"notes": ["If it's really a metal, free electrons largely hide the infrared lines.", "A separate calculation of its harmonic spectrum, by frozen waves, found no imaginary mode at its own wavevectors.", "The remaining notes are on the crystal's structure and ground state.", "The crystal lies 33 meV per atom above another structure of this formula, in space group I4/mmm."]}, "run_times": {"this_property": ["Our DFT code, r²SCAN relaxation in a fixed cell, 3 runs (4 atoms, 3,456 k-points, 1 step): 10 to 12 s each on 4 vCPUs (AMD EPYC), summing to 34 s.", "Our DFT code, r²SCAN DFPT Γ-point phonons with their ground state, 3 runs (4 atoms, 3,456 k-points): 46 to 59 s each on 16 vCPUs (AMD EPYC), summing to 2.7 min.", "Together these used 45 vCPU-minutes."]}}